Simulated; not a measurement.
{"formula": "ScB2", "space_group": "P6/mmm", "property": "the elastic constants, and the bulk, shear and Young's moduli", "method": {"name": "small strains, starting from the crystal as relaxed in PBE+D3", "program": "our DFT code", "run_in": "PBE+D3", "as_run": ["Our DFT code strained the relaxed crystal, in PBE+D3."], "in_general": "The cell is strained slightly along each independent direction, its atoms are relaxed, and the elastic constants are read from the stresses, in the ground state's own method and magnetic order. The moduli are Hill's means for a dense polycrystal at 0 K. They say how a perfect crystal gives at first, and nothing of when it yields or breaks. Our DFT code, VASP or ABINIT gives the forces and stresses, and our own scripts fit the constants to them. Outside our DFT code they also relax the atoms, and they correct VASP's stress for its cutoff."}, "notes": ["Our DFT code strained the relaxed crystal, in PBE+D3."], "structure": {"cell": {"a": 3.114, "c": 3.484}, "sites": [["Sc", "1a", 0, 0, 0], ["B", "2d", "1/3", "2/3", 0.5]], "relaxed_in": "PBE+D3", "starting_structure": "a measured one from the Crystallography Open Database"}, "values": {"bulk_modulus_in_GPa": 202, "shear_modulus_in_GPa": 209, "Young's_modulus_in_GPa": 466}, "notes_on_the_results": {"notes": ["Elastic constants in GPa (atoms relaxed under strains of about 2%, x along a and y in the plane of a and b): C₁₁ = 523, C₁₂ = 48.2, C₁₃ = 72.7, C₃₃ = 393, C₄₄ = 200.", "A polycrystal, by Hill's mean: bulk modulus 202 GPa, shear modulus 209 GPa, Young's modulus 466 GPa, Poisson's ratio 0.12."]}, "run_times": {"this_calculation": ["Our DFT code, PBE+D3 relaxation in a fixed cell for the elastic constants, 2 runs (3 atoms, 12,096 k-points, 1 step): 2 s each on 4 vCPUs (AMD EPYC).", "Our DFT code, PBE+D3 relaxation in a fixed cell for the elastic constants, 2 runs (3 atoms, 12,096 k-points, 3 steps): 8 to 13 s each on 16 vCPUs.", "Together these used 5.9 vCPU-minutes."]}}